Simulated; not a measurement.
{"formula": "Sc2MnAuC", "space_group": "P4/mmm", "property": "magnetic moments under pressure", "method": {"name": "r²SCAN, from cells of slightly less and more volume with the shape and atoms relaxed, at 0 K", "program": "dft", "known_error": "In our tests of r²SCAN on three strongly magnetic metals, the net moment's fall with pressure was within 12% of the measured one in two of them, but three times too small in YFe₂, and in 29 crystals whose d ln m/d ln V was 1 or more, another meta-GGA found no magnetic order in half, and typically differed by a factor of two in the rest."}, "notes": ["The values leave out spin–orbit coupling.", "The remaining notes are on the crystal's structure and ground state.", "r²SCAN can give a metal moments that are too large, or that the real one lacks, and can choose the wrong order."], "structure": {"cell": {"a": 4.529, "c": 3.896}, "sites": [["Sc", "2e", 0, 0.5, 0.5], ["Mn", "1a", 0, 0, 0], ["Au", "1c", 0.5, 0.5, 0], ["C", "1b", 0, 0, 0.5]], "relaxed_in": "r²SCAN", "starting_structure": "a calculated one from the Alexandria database"}, "values": {"log_moment_slope_with_log_volume": 0.74, "hydrostatic_bulk_modulus_GPa": 122}, "ground_state": {"method": "r²SCAN", "program": "dft", "energy_above_hull_meV_per_atom": 0, "magnetic_order": "antiferromagnetic"}, "notes_on_the_results": {"notes": ["With 2% less and more volume (steps of 0.02 in ln V), and the shape and atoms relaxed, in the same magnetic order, the pressure changes by +2.54 and −2.33 GPa, which is a bulk modulus of 122 GPa. Each 1% of volume changes a by 0.35% and c by 0.31%.", "The integral of the spin density's size, which is 0.87 μB per atom, changes by −1.49% when squeezed and by +1.46% when stretched, so d ln m/d ln V is 0.74."]}, "run_times": {"this_property": ["r²SCAN relaxation in a fixed cell, 5 runs (10 atoms, 576 k-points, spin-polarised, 1 step): 13 to 18 s each on 16 vCPUs (AMD EPYC), summing to 77 s."]}}